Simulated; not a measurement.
{"formula": "YScSe3", "space_group": "C2/m", "property": "point defect", "of": {"defect": "Co on Sc's site", "site": ["Sc", "2a", 0, 0, 0]}, "method": {"name": "HSE06 supercell at one k-point, with the atoms held where r²SCAN+rVV10 left them after a search in PBEsol, and corrected for its size", "program": "VASP 6.6.1, with our DFT code for the band gap and the permittivities, and pydefect 0.10.1 for the correction", "known_error": "Twelve levels of V to Ni in five semiconductors, none an oxide or halide, lay 0.2 eV too near the valence band on average and up to 0.75."}, "notes": ["Charges from +4 to −2 were calculated, in a supercell of 50 atoms whose images lie 11.0 Å apart. There, at one mean-value k-point, away from Γ, VASP relaxed 40 defect structures with PBEsol, and then, with r²SCAN+rVV10, the best at each charge that the defect held. A relaxation stops, often at its first step in the second functional, once it is predicted to gain under 4 meV more in the first or 8 meV in the second, and that gain is counted. One that runs out of steps may have up to 50 meV left. The size correction (after Kumagai and Oba) uses a static permittivity of 18 to 26 by axis. Of two sites it is on the one that is lowest at a charge of 0, by 0.61 eV in PBEsol. Its other charges were started only there, and on another site its levels may differ.", "VASP then ran HSE06 on five of the defect's structures and on the perfect cell, with the atoms held. Those are the states that were stable in r²SCAN or might become so, with any other spin that lay lowest in PBEsol but that neither of the two could hold, and the hybrid hasn't tested any other charge. The valence-band top is the perfect cell's highest level, moved by r²SCAN's step from its k-point to the true top, and the gap of 1.4 eV is HSE06's by our DFT code.", "Where Co has a partly filled d or f shell, its levels are less sure, since its structures and spins come from semilocal functionals, and a hybrid too can misplace such a shell.", "An electron that might trap itself beside it wasn't sought. Only the nearest neighbours are listed, so longer bonds may be left out."], "caution": "The crystal's structure or ground state is in some doubt; see the notes after the results.", "structure": {"cell": {"a": 6.822, "b": 12.063, "c": 6.68, "beta": 109.79}, "sites": [["Y", "4g", 0, 0.3318, 0], ["Sc", "2a", 0, 0, 0], ["Sc", "2d", 0, 0.5, 0.5], ["Se", "4i", 0.25, 0, 0.743], ["Se", "8j", 0.244, 0.156, 0.2535]], "relaxed_in": "r²SCAN+rVV10", "starting_structure": "a calculated one from the Alexandria database"}, "values": {"host_band_gap_eV": 1.44, "stable_charges": [0, -1], "transition_levels": [{"charges": "0/-1", "above_valence_band_eV": 0.36, "below_conduction_band_eV": 1.08}]}, "ground_state": {"method": "r²SCAN+rVV10", "program": "our DFT code", "energy_above_hull_meV_per_atom": 25, "magnetic_order": "none"}, "notes_on_the_results": {"notes": ["As the Fermi level rises through the gap, the defect's charge goes from 0 to −1. (0/−1) lies 0.36 eV above the valence-band top and 1.08 eV below the conduction-band bottom. No positive state was found to be stable in the gap.", "Counting from the valence-band top, the study from r²SCAN+rVV10's energies, in the same gap, has (0/−1) at 0.56 eV; (−1/−2) at 1.41 eV.", "At a charge of 0, with two unpaired electrons and 85% of the atoms' spin on one Co, it has 5 Se at 2.49 to 2.59 Å, where Sc had 6 Se at 2.70 to 2.80 Å (of which 1 Se is now 3.18 Å away). At a charge of −1, with three unpaired electrons and 91% of the atoms' spin on one Co, it has 5 Se at 2.51 to 2.65 Å, where Sc had 6 Se at 2.70 to 2.80 Å (of which 1 Se is now 3.27 Å away), and lies 0.3 Å off the site.", "In HSE06 some of the charge is in a band at a charge of +4, so that state is left out.", "The remaining notes are on the crystal's structure and ground state.", "At its size, the gap in r²SCAN+rVV10 is typically 20 to 40% too narrow, by our tests, and can be under half the real one."]}, "run_times": {"this_property": ["Our DFT code, r²SCAN single point, 2 runs (10 atoms): 8 s (36 k-points) and 21 s (180 k-points) on 4 vCPUs (AMD EPYC).", "Our DFT code, r²SCAN single point with band energies, 3 runs (10 atoms): from 12 s (80 k-points, bands at 4 k-points) to 25 s (36 k-points, bands at 68 k-points) on 4 vCPUs (AMD EPYC), summing to 50 s.", "Our DFT code, HSE06 single point (10 atoms, 4×4×4 k-mesh): 78 s on 16 vCPUs (AMD EPYC).", "Our DFT code, r²SCAN DFPT Γ-point phonons, permittivity and Born charges with their ground state (10 atoms, 4×4×4 k-mesh, further k-points of its own for the field's response): 65 s on 16 vCPUs (AMD EPYC).", "pydefect, finite-size charge corrections, 47 runs: 2 to 4 s each on 4 vCPUs, summing to 2.1 min.", "Its runs, timed or not, include those on the perfect crystal, and the semilocal search for the defect's structures."]}}